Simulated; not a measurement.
{"formula": "Li2PuF8", "space_group": "I4/mmm", "property": "relaxed structure and formation energy", "method": {"name": "r²SCAN+U (U = 1 eV on Pu)", "program": "dft", "known_error": "On 18 oxides and halides of Np and Pu in our tests, each left out of the fit of its elements' energies, it missed measured formation enthalpies by 0.04 eV per atom on average, but, partly against estimated enthalpies, it put some halides 0.05 to 0.27 too low."}, "notes": ["The values with spin–orbit coupling rest on a further run, with no atom moved and the spins started along c. All the others leave it out.", "The hull is built from a list of measured and predicted phases of these elements, in the same method. Most of those were relaxed by a learned potential and then loosely by DFT, which in a few left the potential's cell as it was.", "The energies of the metals with a U, and of O₂, F₂ and Cl₂, each have a shift that is fitted to measured formation enthalpies.", "The density takes Pu's mass number as 244.", "The formation energy is relative to bcc Li, Pu's fitted energy and F₂'s fitted energy.", "Our list of phases has no other structure of this formula, so none was compared.", "The moments on plutonium are the spins alone, without the orbital moment, which opposes the spin and is usually as large or larger. The real moments on plutonium, and their order, may be quite different, or they may vanish.", "Plutonium has no stable isotope, so this crystal is radioactive.", "The formation energy isn't corrected for spin–orbit coupling.", "In our tests on NpO₂ and PuO₂, the gap in r²SCAN+U was 0.9 to 1.4 eV too narrow (against the measured gaps in McCleskey et al., J. Appl. Phys. 113, 013515, 2013).", "r²SCAN+U can choose the wrong magnetic order, or give one to a crystal that really has none."], "caution": "Some of these results are doubtful; see the notes after them.", "structure": {"cell": {"a": 5.149, "c": 10.052}, "sites": [["Li", "4d", 0, 0.5, 0.25], ["Pu", "2a", 0, 0, 0], ["F", "16m", 0.2336, 0.2336, 0.124]], "relaxed_in": "r²SCAN+U (U = 1 eV on Pu)", "before_relaxation": {"source": "a guess, made by putting other elements into a structure that a learned potential had relaxed, and scaling its cell", "space_group": "I4/mmm", "cell": {"a": 5.556, "c": 10.454}, "sites": [["Li", "4d", 0, 0.5, 0.25], ["Pu", "2a", 0, 0, 0], ["F", "16m", 0.2181, 0.2181, 0.1176]]}}, "values": {"formation_energy_eV_per_atom": -2.892, "energy_above_hull_meV_per_atom": 116, "band_gap_eV": 1.0, "gap_is_direct": false, "least_direct_gap_eV": 1.06, "density_g_per_cm3": 5.11, "volume_Å3_per_atom": 12.11, "magnetic_order": "ferromagnetic", "kind_of_order_is_decided_in_this_method": false, "net_moment_μB_per_formula_unit": 2.0, "band_gap_with_spin_orbit_eV": 1.03, "dimensions_of_bonding": 3, "is_polar": false, "nearest_neighbours_Å": {"Pu–F": 2.11, "Li–F": 2.22}, "neighbours": {"Li": "8 F at 2.22 Å [LiF₈ cube]", "Pu": "8 F at 2.11 Å [PuF₈ cube]", "F": "1 Pu at 2.11 Å and 2 Li at 2.22 Å"}, "shortest_distances_of_other_pairs_Å": {"Li–Pu": 3.6, "Li–Li": 3.64}, "lowest_mixture_of_other_formulas": [{"formula": "LiPuF6", "space_group": "R-3", "share_of_atoms": 0.727, "formation_energy_eV_per_atom": -3.341, "structure_is_from": "OQMD"}, {"formula": "LiF", "space_group": "Fm-3m", "share_of_atoms": 0.182, "formation_energy_eV_per_atom": -3.182, "structure_is_from": "the Materials Project"}, {"formula": "F2", "share_of_atoms": 0.091}], "energy_above_that_mixture_meV_per_atom": 116}, "notes_on_the_results": {"notes": ["DFT reaches this structure both by itself and after a learned potential has taken the relaxation's first steps. No distortion of lower symmetry was looked for, except any that an order of spins or orbitals brings, so the crystal may be unstable against one.", "Through its 8 F, Li shares edges with 4 Li and 4 Pu. Through its 8 F, Pu shares edges with 8 Li.", "The magnetic order is undecided, since the lowest states are too close to rank with confidence.", "The gap depends on the order: in r²SCAN+U and on the same k-points, another state, with opposed spins and no net moment, has a gap that is 0.13 eV wider.", "An order of the f orbitals shifts atoms by up to 0.04 Å, which is averaged out in the structure that is given.", "Occupations of the f shells' natural orbitals, out of 1 for each spin, with U = 1 eV on Pu: Pu, majority 0.98 × 2, 0.36, 0.34, 0.30, 0.23, 0.18 and minority 0.26, 0.20, 0.19, 0.18, 0.11, 0.08 × 2. These 5f orbitals are found without spin–orbit coupling, which would mix them, so the real states are combinations of them.", "The electrons with a U may settle in several states, and this is the lowest that a search found in this cell. The orbitals with a U have less symmetry than the starting structure, and the atoms were free to follow.", "The band gap is indirect, from Γ to the zone-boundary point k = (0.5, 0, 0.5). Both edges of the gap belong to the majority spin. The least direct gap within one spin lies at the zone-boundary point k = (0.5, 0, 0.5). Here k is in the reciprocal axes of the conventional cell."]}, "run_times": {"relaxation_and_ground_state": ["The learned potential PET-OMat, first guess at the structure, which DFT may not use (11 atoms): 10 s on 4 vCPUs (AMD EPYC).", "r²SCAN+U single point, 29 runs: from 8 s (11 atoms, 48 k-points, light settings) to 56 s (11 atoms, 75 k-points, spin-polarised) on 4 vCPUs (Intel Xeon), summing to 14 min.", "r²SCAN+U single point, 5 runs (spin-polarised): from 10 s (11 atoms, 75 k-points) to 21 s (22 atoms, 64 k-points, light settings) on 16 vCPUs (Intel Xeon), summing to 70 s.", "r²SCAN+U search for the lowest filling of the orbitals, 5 runs (11 atoms, 16 k-points, spin-polarised, light settings): 7 to 99 s each on 4 vCPUs (Intel Xeon), summing to 4.1 min.", "r²SCAN+U relaxation, 6 runs (11 atoms, spin-polarised): from 30 s (75 k-points, 2 steps) to 2.0 min (75 k-points, 8 steps) on 4 vCPUs (Intel Xeon), summing to 6.6 min.", "r²SCAN+U relaxation, 3 runs (spin-polarised, 2 steps): from 20 s (11 atoms, 300 k-points) to 61 s (22 atoms, 144 k-points) on 16 vCPUs (Intel Xeon), summing to 1.9 min.", "r²SCAN+U single point with band energies, 2 runs (11 atoms, 288 k-points, spin-polarised): 15 s (bands at 21 k-points) and 24 s (bands at 169 k-points) on 16 vCPUs (Intel Xeon).", "r²SCAN+U single point with band energies, 2 runs (11 atoms, spin-polarised): 28 s (96 k-points, bands at 12 k-points) and 69 s (288 k-points, bands at 11 k-points) on 4 vCPUs (Intel Xeon).", "r²SCAN+U+SOC single point with band energies (11 atoms, 96 k-points, bands at 12 k-points): 46 s on 16 vCPUs (Intel Xeon).", "Together these used 3.0 vCPU-hours."]}}